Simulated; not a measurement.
{"material": "amorphous Ge₃₁Se₆₃Te₆", "nominal_atomic_percent": {"Ge": 31.0, "Se": 63.0, "Te": 6.0}, "how_its_cells_were_made": "A learned potential (a NEP) cooled 6 melts of about 100 atoms (starting temperature 1200 K) at 0.7 K/ps, under 0.3 GPa, and another, PET-MAD, annealed them. VASP, in r²SCAN+rVV10 without spin, then relaxed each glass's atoms and volume at 0 K. The melts were cooled under a load, which was chosen to bring six trial glasses near their measured densities. So fast a quench leaves more disorder than a real glass has, and the composition may really crystallise or unmix.", "cell": "Number 1 of 6. One cell's values scatter about the glass's.", "atoms_in_the_cell": {"Ge": 31, "Se": 63, "Te": 6}, "structure": {"method": "A learned potential's quench, last relaxed in r²SCAN+rVV10 by our DFT code.", "cubic_cell_side_angstrom": 14.484, "positions_angstrom": {"Ge": [[13.5, 11.08, 5.67], [12.06, 3.76, 6.66], [12.95, 1.61, 0.03], [10.45, 3.06, 2.02], [1.49, 9.19, 0.65], [9.87, 13.61, 0.6], [7.22, 5.51, 3.73], [2.01, 6.91, 14.21], [6.86, 14.32, 6.2], [1.13, 13.94, 5.53], [3.75, 12.99, 11.1], [3.51, 7.04, 7.33], [7.93, 10.83, 5.8], [8.36, 9.39, 10.55], [2.78, 9.6, 11.8], [10.37, 8.14, 12.44], [11.75, 7.13, 1.01], [1.19, 3.33, 13.16], [4.45, 0.67, 3.78], [13.57, 8.96, 3.48], [10.19, 13.24, 11.54], [1.69, 0.54, 1.53], [9.13, 12.77, 3.92], [8.13, 6.92, 0.64], [4.72, 7.61, 1.81], [4.58, 2.33, 11.48], [6.28, 8.08, 8.03], [7.47, 2.42, 9.2], [2.37, 13.37, 8.32], [0.29, 5.52, 6.68], [8.73, 4.06, 6.01]], "Se": [[1.22, 10.6, 13.25], [8.34, 8.87, 7.1], [2.51, 12.17, 6.25], [4.33, 0.22, 12.64], [9.16, 6.08, 13.09], [14.06, 10.26, 1.58], [11.02, 13.25, 2.64], [5.05, 2.17, 2.24], [11.7, 9.95, 4.54], [3.23, 13.25, 1.11], [7.38, 4.83, 1.45], [5.11, 2.66, 9.17], [10.78, 0.85, 10.67], [8.26, 0.45, 8.06], [10.44, 8.16, 10.11], [4.37, 9.28, 7.26], [11.31, 12.58, 13.55], [14.07, 14.16, 0.84], [5.6, 7.25, 3.99], [1.05, 0.71, 7.54], [3.37, 5.73, 1.27], [8.61, 4.39, 8.36], [7.72, 0.2, 3.98], [0.07, 4.62, 8.91], [9.78, 8.13, 1.87], [9.28, 6.05, 4.8], [6.61, 7.79, 10.36], [2.44, 2.61, 0.59], [10.55, 1.47, 14.45], [1.46, 12.67, 10.42], [13.66, 11.35, 7.97], [3.63, 7.54, 12.58], [4.71, 10.99, 11.94], [4.13, 12.84, 3.23], [12.44, 8.34, 13.54], [13.91, 3.88, 5.2], [13.66, 13.18, 4.51], [11.3, 11.69, 10.15], [12.92, 2.85, 8.65], [7.81, 12.81, 11.66], [13.34, 6.71, 2.71], [2.58, 3.6, 11.26], [13.75, 2.17, 12.36], [2.2, 6.81, 9.32], [8.82, 9.86, 12.86], [5.59, 5.9, 7.41], [11.43, 5.98, 7.4], [0.74, 9.48, 5.11], [6.37, 8.43, 0.26], [6.73, 3.49, 4.87], [2.31, 6.05, 5.55], [6.19, 3.53, 12.68], [7.98, 10.73, 3.42], [5.99, 12.07, 6.31], [0.26, 5.55, 13.39], [1.9, 1.16, 3.92], [4.61, 13.59, 9.01], [9.79, 12.28, 6.17], [13.03, 3.37, 1.67], [3.36, 9.54, 2.12], [4.77, 0.97, 6.13], [13.2, 7.31, 6.52], [10.44, 2.42, 5.59]], "Te": [[12.44, 13.57, 8.82], [8.27, 2.26, 11.68], [7.44, 13.82, 0.5], [7.7, 11.6, 9.42], [11.24, 4.76, 14.44], [1.42, 9.21, 9.59]]}}, "density": {"method": "The volume that VASP's r²SCAN+rVV10 gave after the learned potential's quench.", "known_error": "It was about 4% under the measured density in 32 chalcogenide glasses and films.", "g_per_cm3": 4.37}, "thermal_conductivity": {"method": "Calculated by the harmonic theory of Allen and Feldman, in r²SCAN+rVV10 without spin, by our plane-wave PAW DFT code. That relaxed the cell's atoms again at its volume, to 0.003 eV/Å, and found its force constants by perturbation theory, at 300 eV and Γ. They were interpolated to 4×4×4 wavevectors, with the long-ranged forces of the Born charges. A mode's diffusivity sums its couplings to the others by the heat flux, and we gave that sum's delta function a Gaussian's standard deviation of 0.39 meV, which is four spacings of the lower half of the modes. The modes have Bose–Einstein statistics, and the structure is frozen at every temperature. Anharmonicity, the long free paths of sound waves, any electrons' heat and a film's interfaces are left out.", "known_error": "It usually reads low, and it failed its check on changes. For about 35 chalcogenide glasses and films at room temperature, it gave a median of about 0.75 of the measured value, and 0.6 to 1.15 for eight in ten. Most bulk selenides read about 0.7, as did Ge₂Sb₂Te₅, the best-measured film, while one laboratory's films and two Te-rich glasses mostly read high. It followed the changes among bulk Ge–Ga–Se glasses, but among like tellurides it did worse than assuming none. Other temperatures are unchecked, and many such glasses soften or crystallise below 600 K.", "at_300_k_w_per_m_k": 0.153, "along_x_y_and_z_at_300_k_w_per_m_k": [0.166, 0.13, 0.162], "by_temperature_w_per_m_k": {"100 K": 0.135, "150 K": 0.144, "200 K": 0.149, "250 K": 0.151, "300 K": 0.153, "400 K": 0.154, "500 K": 0.155, "600 K": 0.155}}, "dielectric_response": {"method": "Perturbation theory in r²SCAN+rVV10 by our DFT code, on one shifted k-point, with the ions' part from the harmonic modes at Γ. One soft mode can dominate that part in a cell.", "known_error": "These weren't checked against measurements, and defect levels in a quenched cell's gap can inflate them. In 99 chalcogenide cells the electronic constant was a median 6% above that of a method in VASP, and the static one 9%. In this cell, the program warned that the k-points may be too few for this response.", "electronic_dielectric_constant": 7.21, "static_dielectric_constant": 11.8, "mean_born_charges_e": {"Ge": 2.39, "Se": -1.22, "Te": 0.44}}, "run_times": ["r²SCAN+rVV10 relaxation, perturbation theory with a field and Allen–Feldman sums in our DFT code (100 atoms): 1,240 s on 16 vCPUs (AMD EPYC)."]}